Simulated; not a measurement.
{"formula": "Ba2RhIr3O12", "space_group": "C2", "property": "altermagnetism and spin splitting", "method": {"name": "r²SCAN", "program": "dft", "known_error": "Its classing of a given order agreed with a second analysis for all 137 antiferromagnets in our tests, so it is as sure as the calculated order and structure."}, "notes": ["These values belong to the calculated collinear order, which may well not be the real one, and another order would have others.", "The values leave out spin–orbit coupling.", "The remaining notes are on the crystal's structure and ground state.", "Without a U, r²SCAN can turn an insulating oxide or halide with moments into a metal.", "The magnetic orders were compared without spin–orbit coupling, which is strong on Ir, and can change which is lowest.", "r²SCAN can give a metal moments that are too large, or that the real one lacks, and can choose the wrong order."], "values": {"is_altermagnet": false, "largest_spin_moment_within_a_sphere_μB": 0.37}, "structure": {"cell": {"a": 12.067, "b": 7.084, "c": 7.025, "beta": 124.74}, "sites": [["Ba", "4c", 0.1166, 0, 0.3693], ["Rh", "2a", 0, 0.4435, 0], ["Ir", "2b", 0, 0.4495, 0.5], ["Ir", "4c", 0.2478, 0.6932, 0.0003], ["O", "4c", 0.0868, 0.4311, 0.3472], ["O", "4c", 0.1048, 0.6653, 0.6817], ["O", "4c", 0.1085, 0.224, 0.678], ["O", "4c", 0.1338, 0.246, 0.0939], ["O", "4c", 0.1381, 0.6363, 0.1082], ["O", "4c", 0.1787, 0.9441, 0.973]], "relaxed_in": "r²SCAN", "starting_structure": "a calculated one from the Alexandria database"}, "ground_state": {"method": "r²SCAN", "program": "dft", "energy_above_hull_meV_per_atom": 60, "magnetic_order": "antiferromagnetic"}, "notes_on_the_results": {"notes": ["In the calculated order, spins are parallel out to 3.47 Å, and opposed in all of the Ir1–Ir2 pairs at 3.51 Å and in all of the Ir1–Rh pairs at 3.51 Å. An element's sites are numbered as they come in the structure. The real crystal's pattern can be another.", "It isn't an altermagnet, since a translation takes one spin's atoms to the other's, which makes the two spins' bands the same at every k-point. None of the orders that were searched is one.", "The remaining notes are on the crystal's structure and ground state.", "The crystal's relaxation began in space group R-3m with 18 atoms in the primitive cell, and didn't keep that symmetry.", "Spin–orbit coupling takes the ground state's largest spin moment from 0.37 to 0.08 μB."]}}